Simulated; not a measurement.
{"formula": "Mg2SnGeN4", "space_group": "Pmn2_1", "property": "point defect", "of": {"defect": "Sn on Ge's site"}, "method": {"name": "r²SCAN supercell at one k-point, searched from several starting structures in PBEsol, corrected for its size, and set against HSE06's band edges", "program": "VASP 6.6.1, with our DFT code for the band edges and the permittivity, and pydefect 0.10.1 for the correction", "known_error": "This sort of defect wasn't checked systematically, but donors' levels deeper than 0.1 eV were 0.4 eV from measured ones on average, and anion vacancies' 0.6 eV; formation energies were 0.5 eV off for Schottky and Frenkel pairs, nearly all in halides, and a like calculation of neutral oxygen vacancies was 0.8 eV off."}, "notes": ["Charges from +2 to −2 were calculated, in a supercell of 64 atoms whose images lie 10.3 Å apart. There, at one mean-value k-point, away from Γ, VASP relaxed 17 defect structures with PBEsol, and then, with r²SCAN, the best at each charge that the defect held. A relaxation stops, often at its first step in the second functional, once it is predicted to gain under 4 meV more in the first or 8 meV in the second, and that gain is counted. One that runs out of steps may have up to 50 meV left. The size correction (after Kumagai and Oba) uses a static permittivity of 7.9 to 9.9 by axis.", "An electron that might trap itself beside it wasn't sought. Only the nearest neighbours are listed, so longer bonds may be left out. HSE06 often makes so wide a gap too narrow, by a few tenths of an eV or, in the widest, by over 2 eV, so levels may lie further from one edge or both than is given, and one just inside the true gap may be missed. The edges' error also passes into the formation energies of charged states, and of those with a shallow or localised carrier.", "The remaining notes are on the crystal's structure and ground state.", "The gap in r²SCAN is typically 20 to 30% too narrow, by our tests."], "caution": "Some of these results are doubtful; see the notes after them.", "values": {"host_band_gap_eV": 2.73, "stable_charges": [0], "transition_levels": [], "formation_energy_with_fermi_level_at_valence_band_top_eV": {"0": 0.12}, "formation_energy_with_fermi_level_in_mid_gap_eV": 0.12, "growth_for_these_energies": {"chemical_potentials_from_elements_at_0_K_eV": {"Sn": 0.0, "Ge": -0.94}, "in_equilibrium_with": ["the phases into which the crystal would decompose, in its place", "elemental Sn", "solid MgGeN₂ from the Materials Project", "solid MgSnN₂ from the Materials Project", "solid Mg₃N₂ from the Materials Project"]}}, "structure": {"cell": {"a": 6.532, "b": 5.856, "c": 5.329}, "sites": [["Mg", "4b", 0.249, 0.1658, 0], ["Sn", "2a", 0, 0.3462, 0.4962], ["Ge", "2a", 0, 0.6665, 0.9935], ["N", "2a", 0, 0.364, 0.1066], ["N", "2a", 0, 0.6693, 0.6445], ["N", "4b", 0.2337, 0.824, 0.1063]], "relaxed_in": "r²SCAN", "starting_structure": "a calculated one from the Alexandria database"}, "ground_state": {"method": "r²SCAN", "program": "our DFT code", "energy_above_hull_meV_per_atom": 19, "magnetic_order": "none"}, "notes_on_the_results": {"notes": ["Aligned by the mean electrostatic potential, HSE06's valence-band top lies 0.59 eV below r²SCAN's, and its conduction-band bottom 0.17 eV above r²SCAN's, whose gap is 1.97 eV with the supercell's settings. These values leave out spin–orbit coupling, which hardly changes the ground state's gap. Unless it is said below, a deep level stays put while those edges move, so its depth changes by that edge's shift.", "At a charge of 0, it has 4 N at 2.04 Å, where Ge had 4 N at 1.87 Å. At a charge of +1 the defect has the localised hole. 30% of its orbital is on one N, with 45% in all on three more N, up to 6.5 Å away. The first N's 2 bonds to Mg, of 2.03 Å, lengthen by 0.06 Å, and its 2 bonds to Sn, of 2.04 Å, lengthen by 0.03 Å.", "By these energies the crystal can't form from N₂ at 1000 K and 1 bar (−1.03 eV for N), so, of the growths that its competing phases allow, the one that needs the least of that gas is taken, whether or not it is the best. These energies put the crystal 19 meV per atom above its competing phases of other formulas, which is within the functional's error, so it is taken as level with them, which narrows the chemical potentials' range or fixes them.", "The following capture's numbers are only for information, and aren't settled, since the energy of one of its two charges isn't. At a charge of +1 the defect can capture an electron from the conduction-band bottom, which frees 2.56 eV. The atoms then move, by 1.3 amu^½ Å in mass-weighted distance, and give 0.39 eV to phonons, so the emission peaks at 2.17 eV. Of that relaxation, 0.14 eV is the correction for the cell's size, mostly for the ions' polarisation beyond it. The motion and its forces are only those within the cell. By the forces that set off that motion, the phonons' mean energy is 55 meV, and so the Huang–Rhys factor is 7.1. That makes the band 0.34 eV wide at half its height in the cold, and 0.39 eV at 300 K. The two states' parabolas cross 3.0 eV up, which is the classical barrier to capture without light. Any error in HSE06's gap passes into these energies.", "A hole traps itself beside it by 0.17 eV, and in the perfect crystal by perhaps 0.19 eV, so the defect hardly binds it, and the energy and levels at a charge of +1 aren't counted.", "These numbers aren't settled, and are only for information. With the Fermi level at the valence-band top, the formation energy came out at 2.56 eV at a charge of +2 and −0.06 eV at +1. A localised carrier's energy is from an orbital of the distorted cell without it, and moves with its band edge from r²SCAN to HSE06. Counted from the valence-band top, the runs put the level (+1/0) at 0.17 eV."]}, "run_times": {"this_property": ["Our DFT code, r²SCAN single point (16 atoms, 48 k-points): 11 s on 4 vCPUs (AMD EPYC).", "Our DFT code, HSE06 single point with band energies (16 atoms, 54 k-points, bands at 2 k-points): 1.7 min on 16 vCPUs (AMD EPYC).", "Our DFT code, r²SCAN single point with band energies (16 atoms, 108 k-points, bands at 4 k-points): 14 s on 4 vCPUs (AMD EPYC).", "Our DFT code, r²SCAN DFPT Γ-point phonons, permittivity and Born charges with their ground state (16 atoms, 72 k-points, further k-points of its own for the field's response): 74 s on 16 vCPUs (AMD EPYC).", "pydefect, finite-size charge corrections, 17 runs: 2 to 4 s each on 4 vCPUs (Intel Xeon), summing to 39 s.", "Its runs, timed or not, include those on the perfect crystal, and any on an element, but not those behind its hull of competing phases."]}}